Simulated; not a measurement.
{"formula": "C11H13N5O5", "space_group": "P1", "property": "band gap", "method": {"name": "HSE06, without phonons or spin–orbit coupling, but for the values that name the coupling", "program": "dft", "known_error": "In our tests on crystals of molecules or rare-gas atoms, HSE06's gap was 2 to 4.6 eV narrower than our G₀W₀'s and 3.8 narrower than one measured band gap, though 0.3 above one edge of absorption."}, "notes": ["Coordinates of k are in the reciprocal axes of the conventional cell."], "values": {"band_gap_eV": 4.05, "gap_type": "direct", "valence_top_at": "zone-boundary point k = (0.5, −0.5, 0.5)", "conduction_bottom_at": "zone-boundary point k = (0.5, −0.5, 0.5)", "least_direct_gap_eV": 4.05, "band_gap_with_spin_orbit_eV": 4.05}, "structure": {"cell": {"a": 4.837, "b": 8.766, "c": 13.885, "alpha": 106.2, "beta": 94.4, "gamma": 92.03}, "sites": [["C", "1a", 0, 0, 0], ["C", "1a", 0.0033, 0.4859, 0.2508], ["C", "1a", 0.0137, 0.5631, 0.3631], ["C", "1a", 0.0118, 0.0757, 0.9194], ["C", "1a", 0.0239, 0.221, 0.772], ["C", "1a", 0.1691, 0.7241, 0.3724], ["C", "1a", 0.1936, 0.0319, 0.8425], ["C", "1a", 0.268, 0.5496, 0.1166], ["C", "1a", 0.2797, 0.5413, 0.224], ["C", "1a", 0.4688, 0.0954, 0.5134], ["C", "1a", 0.6139, 0.0725, 0.3394], ["C", "1a", 0.6367, 0.0315, 0.4312], ["C", "1a", 0.6377, 0.1823, 0.0623], ["C", "1a", 0.6547, 0.4, 0.8368], ["C", "1a", 0.6993, 0.917, 0.5984], ["C", "1a", 0.69, 0.5274, 0.7101], ["C", "1a", 0.7887, 0.5688, 0.8854], ["C", "1a", 0.8037, 0.4744, 0.6072], ["C", "1a", 0.8198, 0.9155, 0.4423], ["C", "1a", 0.8393, 0.2016, 0.9209], ["C", "1a", 0.9075, 0.6056, 0.7961], ["C", "1a", 0.9396, 0.8955, 0.2783], ["H", "1a", 0.0209, 0.2794, 0.7128], ["H", "1a", 0.0697, 0.841, 0.2195], ["H", "1a", 0.1086, 0.5541, 0.7833], ["H", "1a", 0.145, 0.6479, 0.1077], ["H", "1a", 0.163, 0.4381, 0.0692], ["H", "1a", 0.1436, 0.512, 0.4855], ["H", "1a", 0.2856, 0.7697, 0.4459], ["H", "1a", 0.3845, 0.8552, 0.8863], ["H", "1a", 0.3337, 0.2435, 0.3744], ["H", "1a", 0.4435, 0.4658, 0.2373], ["H", "1a", 0.4448, 0.1969, 0.2509], ["H", "1a", 0.3997, 0.0694, 0.6541], ["H", "1a", 0.4917, 0.8963, 0.7763], ["H", "1a", 0.4763, 0.3771, 0.875], ["H", "1a", 0.5176, 0.6038, 0.7076], ["H", "1a", 0.5331, 0.6606, 0.9833], ["H", "1a", 0.5915, 0.4625, 0.0507], ["H", "1a", 0.6376, 0.4628, 0.5468], ["H", "1a", 0.7857, 0.016, 0.1267], ["H", "1a", 0.8086, 0.5787, 0.3914], ["H", "1a", 0.8348, 0.5306, 0.2114], ["H", "1a", 0.8939, 0.359, 0.596], ["H", "1a", 0.9373, 0.7329, 0.8075], ["H", "1a", 0.9467, 0.5725, 0.9469], ["H", "1a", 0.9508, 0.6873, 0.61], ["H", "1a", 0.9752, 0.3567, 0.2322], ["O", "1a", 0.0243, 0.5822, 0.6001], ["O", "1a", 0.1439, 0.8919, 0.0104], ["O", "1a", 0.1797, 0.4754, 0.4138], ["O", "1a", 0.2905, 0.1926, 0.5141], ["O", "1a", 0.3451, 0.6988, 0.2953], ["O", "1a", 0.4661, 0.2228, 0.1248], ["O", "1a", 0.534, 0.5706, 0.0831], ["O", "1a", 0.579, 0.674, 0.9185], ["O", "1a", 0.5776, 0.388, 0.736], ["O", "1a", 0.7143, 0.8639, 0.6729], ["N", "1a", 0.1948, 0.1096, 0.7694], ["N", "1a", 0.3706, 0.9194, 0.8356], ["N", "1a", 0.4465, 0.1783, 0.3205], ["N", "1a", 0.5189, 0.0337, 0.5942], ["N", "1a", 0.6661, 0.2587, 0.99], ["N", "1a", 0.77, 0.9998, 0.2632], ["N", "1a", 0.8052, 0.0598, 0.0659], ["N", "1a", 0.8567, 0.8602, 0.5213], ["N", "1a", 0.8474, 0.2723, 0.8432], ["N", "1a", 0.9741, 0.8492, 0.3626]], "relaxed_in": "r²SCAN+rVV10", "starting_structure": "a measured one from the Crystallography Open Database"}, "ground_state": {"method": "r²SCAN+rVV10", "program": "dft", "energy_above_hull_meV_per_atom": 180, "band_gap_eV": 3.21, "magnetic_order": "none"}, "notes_on_the_results": {"notes": ["The valence bands are as high at the zone-boundary point k = (0.5, −0.5, 0), to within 0.01 eV.", "Spin–orbit coupling doesn't change the gap in r²SCAN on this structure, and so is taken not to change HSE06's."]}, "run_times": {"this_property": ["HSE06 single point with band energies (68 atoms, 12 k-points, bands at 5 k-points): 94 s on 32 vCPUs (Intel Xeon).", "r²SCAN single point, 2 runs (68 atoms): 25 s (24 k-points) and 1.8 min (96 k-points) on 16 vCPUs (Intel Xeon).", "r²SCAN single point with band energies, 3 runs (68 atoms, 24 k-points): from 25 s (bands at 45 k-points) to 2.0 min (bands at 107 k-points) on 16 vCPUs, summing to 3.1 min.", "r²SCAN+SOC single point with band energies (68 atoms, 24 k-points, with a search for the band edges over many further k-points): 5.0 min on 16 vCPUs (Intel Xeon).", "Together these used 3.6 vCPU-hours.", "Of these, the runs added for a study of the band edges with spin–orbit coupling (methods run: r²SCAN, r²SCAN+SOC) used 2.8 vCPU-hours.", "A calculation may also rest on runs that weren't added for it."]}}